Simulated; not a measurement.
{"step": "CH3OH* → CH2OH* + H*", "face": "ScSi(010)", "about": "Part of a network of reactions for the thermal atomic layer deposition of ScSi on itself. The slab was cut from the crystal at rev-vdW-DF2's lattice (a = 3.975, b = 9.870, c = 3.658 Å), and is 7.6 Å thick, with its lowest 50% of atoms held and Sc and Si outermost. In rev-vdW-DF2 it had the lowest surface energy of 26 endings of 9 low-index faces that aren't polar, each in its smallest cell, at chemical potentials midway between those of the film's equilibria with its two neighbouring solids. In rev-vdW-DF2's tests of this slab with Cl, CO and an adatom, a finer k-mesh than the energies' moved an energy of adsorption by up to 0.01 eV (0.6%), a wider cell (where the site was the same) by 0.007 eV (0.3%), and more held layers by 0.02 eV (1.1%), where the percentages are of those energies' mean size. Its low work function can bring the program's warning of density in the vacuum, but 7.5 Å more vacuum moved the energies of HN(CH₃)₂, CH₃ and Br by at most 0.001 eV (0.1% of their binding).", "method": "Plane-wave PAW DFT in our DFT code. rev-vdW-DF2 made the structures and vibrations, from starts that learned potentials proposed, and r²SCAN+rVV10, optB88-vdW and RPBE are single points on those structures. optB88-vdW is close kin to rev-vdW-DF2, so their agreement shows little, and RPBE has no dispersion, so it binds large fragments too weakly. A star marks what is adsorbed. Each fragment is alone in its cell on a clean face, where a film that grows is crowded and rough. Energies are electronic, with no zero-point energy unless they say so. The slab is Sc32Si32, with its lowest 32 atoms held, in a cell of 1.16 nm² by 25 Å, with a dipole correction. Its k-mesh is 2×2 shifted for structures and 3×3 for energies, which are extrapolated from a Gaussian smearing of 0.2 eV. Each energy had a search for lower electronic states. rev-vdW-DF2's also tested for a magnet, and the other methods have spin only where it found one. Wavenumbers are with the slab held still, so by the reduced mass the stretch of a bond to one of its atoms is too low, by up to about half where that atom is much the lighter. Reactants and products are each at their lowest found, and apart, from runs that aren't among those timed here. Free molecules and solids were relaxed in rev-vdW-DF2 too, in cells and meshes of their own, and each method has one cutoff for them and the slab. Atoms count as bonded within 1.22 times the sum of their covalent radii plus 0.1 Å, and hollows of different stacking aren't told apart.", "search": "The learned potential PET-MAD began 18 scans and 40 guesses with the bonds half made, and refined the lowest, which it also tried at 24 other places. Another learned potential climbed from 32 copies of the lowest tops. DFT tried 4 of the lowest paths, and a lower one may exist. Moves between sites and conformers are taken to be faster than the step. One calculator jumped between all these structures, which is the likely cause of any warning on its trajectory's energy.", "known_errors": ["Against 15 barriers of small molecules on Ru, Rh, Ir and NiAl, derived from measurements (three are those of functionals that match molecular beams, one of them RPBE), the mean absolute error was 0.41 eV (46% of the mean size) in rev-vdW-DF2, 0.50 (55%) in r²SCAN+rVV10, 0.35 (39%) in optB88-vdW and 0.16 (18%) in RPBE. On average rev-vdW-DF2 put the 7 from the gas 0.56 eV (77%) too low, the 5 splittings on the surface 0.29 eV (31%) too low and the 3 recombinations 0.28 eV (22%) too high. In rev-vdW-DF2, 29 differences between them of over 0.2 eV (0.87 on average) were 58% off, and 86% had the right sign. So rev-vdW-DF2 missed our pass mark (0.2 eV and 25%, with differences under 50% off and 85% right in sign). RPBE met it. Trends between faces are barely tested. No measured case had a halogen, a precursor or a large ligand, or was on Mo or a silicide.", "A random 162 steps were searched again on PET-MAD alone, about three times as hard and from another seed. In rev-vdW-DF2 its top was over 0.1 eV lower (about 14% of a typical barrier) in 24, and that much higher in 11. Only 10 of the lower ones were converged saddles that lead to the products, and those were at most 0.5 eV lower.", "As a test of the program alone, VASP made r²SCAN+rVV10 single points on the same structures for 1099 steps of smaller fragments without spin. Its barriers differed from our DFT code's by a mean 0.004 eV (0.6% of their mean size), and by at most 0.03."], "outcome": "The top is a saddle that was converged on DFT's forces, with a negative curvature along its mode. DFT relaxations from its two sides gave the structures before and after it. Those could stop at 0.05 eV/Å, so either may be a shelf and no true minimum.", "top_above_the_reactants_eV": {"rev-vdW-DF2": 1.14, "r²SCAN+rVV10": 1.21, "optB88-vdW": 1.18, "RPBE": 1.38, "range": "0.24 eV, 20% of their mean size (0.07 eV without RPBE)"}, "top_above_the_free_molecule_eV": {"rev-vdW-DF2": 0.19, "r²SCAN+rVV10": 0.19, "optB88-vdW": 0.18, "RPBE": 0.9, "range": "0.72 eV, 197% of their mean size (0.01 eV without RPBE)", "signs": "agree"}, "reaction_energy_eV": {"rev-vdW-DF2": -0.02, "r²SCAN+rVV10": -0.07, "optB88-vdW": -0.11, "RPBE": 0.1, "range": "0.21 eV, of values near zero (0.09 eV without RPBE)", "signs": "differ, but only by RPBE's"}, "rates": {"about": "By transition-state theory, at kT/h over the highest in free energy of the top and the two sides, with no tunnelling, diffusion or count of equivalent paths. Where two fragments meet, a constant is per site, and is to be multiplied by both coverages. The adsorbate's atoms vibrate harmonically on a rigid slab, with imaginary modes and those under 50 cm⁻¹ raised to that, which understates the entropy of what is loosely bound.", "°C": [200, 300, 400], "forward": {"rev-vdW-DF2_zero_point_change_to_the_top_eV": -0.21, "rev-vdW-DF2_prefactor_over_the_top_at_300_°C_per_s": "4.0e+11", "log10_rate_constant_per_s": {"rev-vdW-DF2": [1.6, 3.4, 4.6], "r²SCAN+rVV10": [0.9, 2.8, 4.2], "optB88-vdW": [1.3, 3.1, 4.4], "RPBE": [-0.9, 1.3, 2.8], "range": [2.5, 2.1, 1.8], "range_without_RPBE": [0.7, 0.6, 0.4]}}, "backward": {"rev-vdW-DF2_zero_point_change_to_the_top_eV": -0.01, "rev-vdW-DF2_prefactor_over_the_top_at_300_°C_per_s": "2.8e+12", "log10_rate_constant_per_s": {"rev-vdW-DF2": [0.1, 2.3, 3.8], "r²SCAN+rVV10": [-1.1, 1.3, 2.9], "optB88-vdW": [-1.2, 1.2, 2.8], "RPBE": [-1.1, 1.2, 2.9], "range": [1.3, 1.1, 1.0], "range_without_RPBE": [1.3, 1.1, 1.0]}}, "from_the_gas": {"about": "Of an ideal gas that is trapped at every collision, and then either leaves or takes this step, on 15 sites a nm².", "collisions_per_site_and_s_at_10_Pa": [14000.0, 13000.0, 12000.0], "log10_chance_per_collision": {"rev-vdW-DF2": [-4.7, -4.6, -4.4], "r²SCAN+rVV10": [-4.7, -4.6, -4.4], "optB88-vdW": [-4.6, -4.5, -4.3], "RPBE": [-12.2, -10.8, -9.7], "range": [7.6, 6.3, 5.4], "range_without_RPBE": [0.1, 0.1, 0.1]}}}, "in_rev-vdW-DF2": {"apart": {"CH3OH*": "O to 1 Sc", "CH2OH*": "C to 1 Sc; O to 1 Sc", "H*": "H to 2 Sc"}, "along_the_path": {"before": {"eV_against_the_top_on_the_structures_mesh": -1.14, "parting_C1–H4_Å": 1.1, "bonded": "O to 1 Sc"}, "top": {"eV_against_the_top_on_the_structures_mesh": 0.0, "parting_C1–H4_Å": 1.67, "bonded": "C to 1 Sc; H to 1 Sc and 1 Si; O to 1 Sc"}, "after": {"eV_against_the_top_on_the_structures_mesh": -0.63, "parting_C1–H4_Å": 2.94, "bonded": "C to 1 Sc; H to 2 Sc; O to 1 Sc"}}, "at_the_top": {"bonds_to_the_slab_Å": {"C1–Sc(s)": [2.42], "H4–Si(s)": [1.89], "H4–Sc(s)": [1.97], "O5–Sc(s)": [2.29]}, "own_bonds_Å": {"C1–H2": 1.11, "C1–H3": 1.1, "C1–O5": 1.46, "O5–H6": 0.99}, "bader_charge_e": -0.75, "bader_charges_e": {"C1": 0.12, "H2": 0.0, "H3": 0.01, "H4": -0.27, "O5": -1.11, "H6": 0.5}, "work_function_eV": {"clean": 2.93, "with_it": 3.0}, "d_band_centre_of_the_bonded_atoms_when_clean_eV": 1.38, "largest_move_of_a_slab_atom_Å": 0.11, "wavenumbers_cm-1": "993i 118 148 207 250 334 455 566 751 866 1073 1121 1295 1317 1388 2852 2986 3253", "structure_Å": "C1 0.00 0.00 2.18; H2 -0.93 0.59 2.32; H3 0.17 -0.62 3.07; H4 0.65 -1.02 1.02; O5 1.07 0.99 2.08; H6 1.90 0.47 1.94; Sc(s) -1.02 -0.58 0.07; Si(s) 1.68 -0.59 -0.51; Sc(s) 1.38 2.08 0.10"}}, "notes": ["No barrier was sought between the gas and its adsorbed state."], "run_times": ["a search for a fragment's poses with the learned potential PET-MAD (70 atoms): 173 s on 16 vCPUs (AMD EPYC).", "a search for a step's saddles with the learned potential PET-MAD (70 atoms): 948 s on 16 vCPUs (AMD EPYC).", "rev-vdW-DF2 search for a saddle and its ends in our DFT code, with the learned potential PET-MAD choosing the steps, 2 runs (70 atoms): 633 to 1,142 s each on 16 vCPUs (AMD EPYC, Intel Xeon).", "rev-vdW-DF2 relaxation of a slab in our DFT code (64 atoms): 66 s on 16 vCPUs (Intel Xeon).", "rev-vdW-DF2 single point on a slab in our DFT code, with a search for lower electronic states, 3 runs (64 to 70 atoms): 26 to 568 s each on 16 vCPUs (AMD EPYC, Intel Xeon).", "r²SCAN+rVV10 single point on a slab in our DFT code, with a search for lower electronic states, 2 runs (64 to 70 atoms): 99 to 463 s each on 16 vCPUs (AMD EPYC, Intel Xeon).", "optB88-vdW single point on a slab in our DFT code, with a search for lower electronic states, 2 runs (64 to 70 atoms): 34 to 93 s each on 16 vCPUs (AMD EPYC, Intel Xeon).", "RPBE single point on a slab in our DFT code, with a search for lower electronic states, 2 runs (64 to 70 atoms): 37 to 48 s each on 16 vCPUs (AMD EPYC, Intel Xeon).", "searches for saddles and their ends with a learned potential, and not DFT (70 atoms): 27 s on one shared H100.", "rev-vdW-DF2 force constants of an adsorbate by finite differences in our DFT code (70 atoms): 469 s on 16 vCPUs (Intel Xeon)."]}